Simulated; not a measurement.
{"series": "Exchange of hydroxide, oxide or water for C₂H₄O₂, to give Si(IV) with n × acetate, at a net charge of 0", "what_changes": "the number of ligands, n", "about": "These values are gathered from the members' own records, and the series may have further members that aren't given here. A pair of members is compared in the methods that have both. The methods disagree on it if two put it in opposite orders, each by more than any stated margin, and it's otherwise too close to tell if one is within that margin. Signs are counted likewise. A percentage is null where the mean size is within the margin. Agreement between methods doesn't show that they're right.", "quantities": [{"quantity": "log₁₀ K of exchange, with 12 outer waters", "methods_and_checks": ["Single points in def2-TZVPD and SMD water, with any CCSD(T) in a local approximation (DLPNO) and near its basis limit, on B3LYP-D4's structures and vibrations of the lowest forms that a learned potential proposed, at 25 °C. Any CCSD(T) has ωB97M-V's outer waters. All methods share their arrangements, which scatter by about 6 kJ/mol a solute, so small differences between members may be chance. We found too few measured constants of this sort to check it. As a rough guide, this is the check of our binding constants. Against 553 binding constants that were measured, or follow from measured constants, ωB97M-V's values with 12 outer waters were 2.5 powers of ten off on average (50% of their mean size), with a mean error of +1.8."], "members": [{"member": "n = 1", "note": "[Si(OH)₄] + C₂H₄O₂ ⇌ [Si(C₂H₃O₂)(OH)₃] + H₂O.", "ωB97M-V": -2.9, "PBE0-D3(BJ)": -3.2, "r²SCAN-D4": -3.5, "CCSD(T)": -2.8}, {"member": "n = 2", "note": "[Si(C₂H₃O₂)(OH)₃] + C₂H₄O₂ ⇌ [Si(C₂H₃O₂)₂(OH)₂(H₂O)].", "ωB97M-V": -8.2, "PBE0-D3(BJ)": -10.2, "r²SCAN-D4": -9.1}], "agreement": {"margin": 0.5, "all methods": {"on_each_member's_sign": {"agree": 2, "disagree": 0}, "on_each_pair's_order": {"agree": 1, "disagree": 0}}, "PBE0-D3(BJ) against ωB97M-V": {"on_each_member's_sign": {"agree": 2, "disagree": 0}, "on_each_pair's_order": {"agree": 1, "disagree": 0}, "mean_difference": -1.15, "mean_absolute_difference_as_percent_of_the_mean_size": 20.7, "mean_absolute_difference_in_changes_between_members_as_percent_of_their_mean_size": 32.1}, "r²SCAN-D4 against ωB97M-V": {"on_each_member's_sign": {"agree": 2, "disagree": 0}, "on_each_pair's_order": {"agree": 1, "disagree": 0}, "mean_difference": -0.75, "mean_absolute_difference_as_percent_of_the_mean_size": 13.5, "mean_absolute_difference_in_changes_between_members_as_percent_of_their_mean_size": 5.7}}}, {"quantity": "log₁₀ K of exchange, with no outer waters", "methods_and_checks": ["Single points in def2-TZVPD and SMD water, with any CCSD(T) in a local approximation (DLPNO) and near its basis limit, on B3LYP-D4's structures and vibrations of the lowest forms that a learned potential proposed, at 25 °C. Each species' form was chosen by ωB97M-V, allowing for outer waters, and so needn't be its lowest without them, or in another method. We found too few measured constants of this sort to check it. As a rough guide, this is the check of our binding constants. Against 553 binding constants that were measured, or follow from measured constants, ωB97M-V's values with no outer waters were 9.3 powers of ten off on average (185% of their mean size), with a mean error of +9.3."], "members": [{"member": "n = 1", "note": "[Si(OH)₄] + C₂H₄O₂ ⇌ [Si(C₂H₃O₂)(OH)₃] + H₂O.", "ωB97M-V": -3.3, "PBE0-D3(BJ)": -3.6, "r²SCAN-D4": -3.5, "LC-ωPBE-D3(BJ)": -3.4, "CCSD(T)": -3.3}, {"member": "n = 2", "note": "[Si(C₂H₃O₂)(OH)₃] + C₂H₄O₂ ⇌ [Si(C₂H₃O₂)₂(OH)₂] + H₂O.", "ωB97M-V": -4.8, "PBE0-D3(BJ)": -5.1, "r²SCAN-D4": -5.1, "LC-ωPBE-D3(BJ)": -5.0, "CCSD(T)": -4.7}], "agreement": {"margin": 0.5, "all methods": {"on_each_member's_sign": {"agree": 2, "disagree": 0}, "on_each_pair's_order": {"agree": 1, "disagree": 0}}, "PBE0-D3(BJ) against ωB97M-V": {"on_each_member's_sign": {"agree": 2, "disagree": 0}, "on_each_pair's_order": {"agree": 1, "disagree": 0}, "mean_difference": -0.3, "mean_absolute_difference_as_percent_of_the_mean_size": 7.4, "mean_absolute_difference_in_changes_between_members_as_percent_of_their_mean_size": 0.0}, "r²SCAN-D4 against ωB97M-V": {"on_each_member's_sign": {"agree": 2, "disagree": 0}, "on_each_pair's_order": {"agree": 1, "disagree": 0}, "mean_difference": -0.25, "mean_absolute_difference_as_percent_of_the_mean_size": 6.2, "mean_absolute_difference_in_changes_between_members_as_percent_of_their_mean_size": 6.7}, "LC-ωPBE-D3(BJ) against ωB97M-V": {"on_each_member's_sign": {"agree": 2, "disagree": 0}, "on_each_pair's_order": {"agree": 1, "disagree": 0}, "mean_difference": -0.15, "mean_absolute_difference_as_percent_of_the_mean_size": 3.7, "mean_absolute_difference_in_changes_between_members_as_percent_of_their_mean_size": 6.7}, "CCSD(T) against ωB97M-V": {"on_each_member's_sign": {"agree": 2, "disagree": 0}, "on_each_pair's_order": {"agree": 1, "disagree": 0}, "mean_difference": 0.05, "mean_absolute_difference_as_percent_of_the_mean_size": 1.2, "mean_absolute_difference_in_changes_between_members_as_percent_of_their_mean_size": 6.7}}}, {"quantity": "the product's shortest bond from the centre to that ligand, in Å", "methods_and_checks": ["B3LYP-D4 in C-PCM water, with no outer waters. Each species' form was chosen by ωB97M-V, allowing for outer waters, and so needn't be its lowest without them, or in another method."], "members": [{"member": "n = 1", "note": "In [Si(C₂H₃O₂)(OH)₃].", "B3LYP-D4": 1.681}, {"member": "n = 2", "note": "In [Si(C₂H₃O₂)₂(OH)₂].", "B3LYP-D4": 1.667}]}]}